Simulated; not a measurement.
{"property": "charge levels of a point defect", "host": "fluorite CaF₂", "formula": "CaF2", "space_group": "Fm-3m", "defect": "Na on a site of Ca", "symbol": "Na_Ca", "method": "The defects' values and the gaps are calculated by DFT, and not measured. The main ones are the hybrid HSE06's, with PBE0's and r²SCAN's beside them where those were obtained. The program is the DFT code, a plane-wave PAW code, at 420 eV, with one mean-value k-point in each supercell. In every functional the cell is held at r²SCAN's lattice, and the host's sites and the distances between them are r²SCAN's. At each charge r²SCAN relaxed many starts in the small cell (sites, bonds made or broken, spins and random moves), and the best of those in the main cell. HSE06 then relaxed the best few at the charges that might be stable, with further starts where a carrier might settle on one atom. PBE0, whose gap is wider, relaxed HSE06's lowest states again. Charged cells have Kumagai and Oba's correction (Phys. Rev. B 89, 195205), by our own code, with the static permittivity. Band edges are the perfect crystal's in the same functional, a hybrid's from a coarse mesh plus r²SCAN's change to a fine one, and they aren't shifted to the measured gap. As a check of the size, r²SCAN's lowest structures were relaxed again in the large cell. There is no spin–orbit coupling, dispersion term or vibrational energy. Each run's spin is collinear and fixed. Open shells with no net spin were tried only on dangling bonds in a covalent crystal, or where some moments had turned over by themselves. Holes on separate anions were mostly tried only with parallel spins, so their net spin is undecided.", "known_error": "Against 60 measured levels of pairs, most of them in Si and none a deep one in an oxide, this method's HSE06 missed by 0.09 eV on average and by at most 0.42, so close levels or spins may be in the wrong order, and 14 of the 60 came out metastable or at or beyond a band's edge. Against 18 measured binding energies HSE06 missed by 0.21 eV on average and by at most 0.74, nearly always binding too strongly. Other functionals' values weren't checked against measurements. Levels in wide-gap oxides and nitrides are probably less sure, since they move with the share of exact exchange. The large cell moved about 95% of r²SCAN's levels and bindings by 0.09 eV or less, though it tends to move a layered host's further. Searching 61 defects again, with three times the random moves, found a lower state in HSE06 for 5 of them, by 0.2 to 0.5 eV, and at 7 of 183 stable charges.", "definitions": "Each charge has the lowest sites, shape and spin that were found for it, so a level may join states on unlike sites. Levels are thermodynamic. Stable charges, structures and unlabelled values are HSE06's. A level at or just beyond an edge is of a localised state, and may lie inside the real gap, above all where HSE06's is too narrow. Another functional's values are for the same charges, from its own valence band, and may lie outside its own gap. They're left out where no such state was obtained in it, or its lowest isn't counted. A state isn't counted if a carrier has over 30% of its weight spread on the far half of the atoms, so shallow, hydrogen-like levels are missing, and such a donor or acceptor shows as charged across the gap. Nor is one in which the host breaks down at an extreme charge, by joining its anions with more holes than the parts bring or by further atoms leaving their sites, though most that have a milder charge's shape do count, as do most pairs with v_O at +2. Such states weren't searched in full. A state's energy is its cell's less the perfect cell's, with its electrons exchanged at the valence band's top and no reservoir for its atoms. Its nearest atoms are in Å from its middle. An atom's moment is the spin in its share of the cell, which can be a neighbour's dangling bond's. A small v is a vacancy.", "band_gap_eV": {"HSE06": 9.45, "PBE0": 10.22, "r2SCAN": 8.03}, "stable_charges_in_HSE06": [1, 0, -1], "charge_transition_levels": [{"transition": "(+1/0)", "above_valence_band_eV": {"HSE06": 0.68, "PBE0": 1.07, "r2SCAN": -0.22, "r2SCAN_in_the_large_cell": -0.19}, "below_conduction_band_in_HSE06_eV": 8.77}, {"transition": "(0/-1)", "above_valence_band_eV": {"HSE06": 1.2, "PBE0": 1.6, "r2SCAN": 0.35, "r2SCAN_in_the_large_cell": 0.33}, "below_conduction_band_in_HSE06_eV": 8.25}], "states": [{"method": "HSE06", "charge": 1, "stable_for_fermi_levels_eV": [0.0, 0.68], "net_spin_μB": 2, "structure": "One Na lies 0.31 Å from an 8-fold site of Ca, with 8 F at 2.23 to 2.44 Å. Its largest moments, in μB, are 0.50 on F, 0.50 on F, 0.49 on F and 0.48 on F.", "energy_eV": {"HSE06": 338.052}, "of_which_Kumagai_Oba_correction_eV": 0.111, "nearest_atoms": ["Na 0.00 0.00 0.00", "F 1.24 1.43 1.19", "F 1.18 -1.43 1.25", "F -1.59 -1.37 0.79", "F 0.81 1.38 -1.58", "F -1.14 1.31 -1.58", "F -1.57 -1.30 -1.15", "F -1.62 1.38 1.18", "F 1.18 -1.39 -1.62"], "next_state_found": {"method": "HSE06", "higher_by_eV": {"HSE06": 0.03}, "net_spin_μB": 2, "structure": "One Na lies on an 8-fold site of Ca, with 8 F at 2.27 to 2.48 Å. Its largest moments, in μB, are 0.51 on F, 0.49 on F, 0.49 on F and 0.47 on F."}}, {"method": "HSE06", "charge": 0, "stable_for_fermi_levels_eV": [0.68, 1.2], "net_spin_μB": 1, "structure": "One Na lies on an 8-fold site of Ca, with 8 F at 2.27 to 2.45 Å. Its largest moments, in μB, are 0.49 on F and 0.49 on F.", "energy_eV": {"HSE06": 338.732}, "of_which_Kumagai_Oba_correction_eV": 0, "nearest_atoms": ["Na 0.00 0.00 0.00", "F 1.26 1.25 1.41", "F 1.25 1.25 -1.42", "F -1.52 -1.51 -0.97", "F -1.52 -1.51 0.97", "F 1.21 -1.58 -1.41", "F -1.58 1.21 1.42", "F -1.58 1.20 -1.42", "F 1.21 -1.58 1.43"], "next_state_found": {"method": "HSE06", "higher_by_eV": {"HSE06": 0.66}, "net_spin_μB": 1, "structure": "One Na lies on an 8-fold site of Ca, with 8 F at 2.41 to 2.42 Å. Its largest moments, in μB, are 0.11 on F, 0.10 on F, 0.10 on F, 0.10 on F, 0.10 on F and 0.10 on F."}}, {"method": "HSE06", "charge": -1, "stable_for_fermi_levels_eV": [1.2, 9.45], "net_spin_μB": 0, "structure": "One Na lies on an 8-fold site of Ca, with 8 F at 2.43 to 2.44 Å.", "energy_eV": {"HSE06": 339.935}, "of_which_Kumagai_Oba_correction_eV": 0.329, "nearest_atoms": ["Na 0.00 0.00 0.00", "F -1.40 -1.40 -1.40", "F -1.40 1.41 -1.40", "F -1.40 -1.40 1.41", "F 1.41 1.41 1.41", "F 1.41 -1.41 -1.40", "F 1.41 1.40 -1.41", "F -1.41 1.41 1.41", "F 1.41 -1.41 1.41"]}], "search": {"charges_tried": [-3, -2, -1, 0, 1, 2], "r2SCAN_relaxations_in_the_small_cell": 339, "r2SCAN_relaxations_in_the_main_cell": 34, "HSE06_relaxations": 17}, "host_crystal": {"lattice": "relaxed in r²SCAN", "primitive_cell_Å": ["2.7193 -2.7193 0.0000", "-2.7193 0.0000 -2.7193", "2.7193 2.7193 0.0000"], "atoms_Å": ["Ca 0.0000 0.0000 0.0000", "F 1.3596 -1.3596 -1.3596", "F 1.3596 1.3596 -1.3596"], "static_permittivity_in_r2SCAN_xx_yy_zz": [7.2, 7.2, 7.2], "supercells": {"small": {"atoms": 72, "nearest_image_Å": 10.2}, "main": {"atoms": 120, "nearest_image_Å": 12.8, "matrix": [[-4, -3, -1], [-2, 2, 1], [-2, -3, -4]], "k_point": [0.23, -0.23, 0.25]}, "large": {"atoms": 240, "nearest_image_Å": 16.3}}}, "notes_on_the_results": {"notes_with_values_in_HSE06_unless_they_name_another_method": ["In HSE06 the host traps a hole by itself, 0.40 eV from the band's edge, so a further one that a defect holds no more than 0.05 eV deeper isn't counted."]}, "run_times": ["search of many r²SCAN relaxations, four at a time, in the small cell, 6 runs (72 atoms): 618 to 1,573 s each on 16 vCPUs (AMD EPYC).", "r²SCAN relaxation, in the main cell, 35 runs: 36 to 194 s each on 8 vCPUs (AMD EPYC).", "HSE06 band edges, in the primitive cell (3 atoms): 7 s on 32 vCPUs (AMD EPYC).", "r²SCAN band edges, in the primitive cell, 2 runs (3 atoms): 5 to 17 s each on 32 vCPUs (AMD EPYC).", "HSE06 relaxation, in the main cell, 18 runs: 5 to 20 s each on one H100.", "r²SCAN relaxation, in the large cell, 5 runs: 4 to 12 s each on one H100.", "PBE0 relaxation, in the main cell, 5 runs: 5 to 7 s each on one H100.", "PBE0 band edges, in the primitive cell (3 atoms): 6 s on 32 vCPUs (AMD EPYC)."]}